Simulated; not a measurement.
{"formula": "CsVOF3", "space_group": "Pbam", "property": "effective masses", "method": {"name": "r²SCAN+U without spin–orbit coupling or phonons, as the bare bands' conductivity masses, averaged over each edge's carriers at 300 K", "program": "The DFT code and BoltzTraP2 26.3.1"}, "notes": ["A carrier's mass is the harmonic mean over directions.", "The distance to the next band is the least at one k-point, among the states within 0.1 eV of the edge.", "The masses are averaged over magnetic domains.", "The moments are held in their order, which a real crystal may have lost at 300 K. Another order, even of nearly the same energy, can halve or double a heavy mass.", "Values are capped at 50 mₑ. A heavier mass is only rough, and the interpolation's noise can make it far too light.", "These masses can depend strongly on the U, and with the same U two codes differed by a quarter in one of our tests. Real carriers in such a crystal may hop as small polarons, which are left out.", "The remaining notes are on the crystal's structure and ground state.", "In our tests on five chlorides and bromides, the gap in r²SCAN with a U was up to 1.5 eV too narrow. We have tested no fluoride, whose gap may be several eV too narrow.", "r²SCAN+U can choose the wrong magnetic order, or give one to a crystal that really has none.", "A U can give moments to a compound with one d electron that really has none, as it does the metal SrVO₃, and VO₂, whose ions really pair."], "caution": "Some of these results are doubtful; see the notes after them.", "structure": {"cell": {"a": 9.118, "b": 11.584, "c": 3.909}, "sites": [["Cs", "4g", 0.007, 0.1981, 0], ["V", "4h", 0.1777, 0.5317, 0.5], ["O", "4h", 0.165, 0.9703, 0.5], ["F", "4g", 0.1517, 0.5455, 0], ["F", "4h", 0.0451, 0.3999, 0.5], ["F", "4h", 0.2245, 0.6898, 0.5]], "relaxed_in": "r²SCAN+U (U = 1 eV on V)", "starting_structure": "a measured one from the Crystallography Open Database"}, "values": {"electron_mass_mₑ": 10, "electron_masses_by_direction_mₑ": {"along c": 3.5, "along b": "over 50", "along a": "over 50"}, "electron_density_of_states_mass_mₑ": 21, "effective_density_of_conduction_states_at_300_K_per_cm3": 2.4e+21, "distance_to_the_next_conduction_band_of_its_spin_eV": 0.0, "hole_mass_mₑ": "over 50", "hole_masses_by_direction_mₑ": {"along c": "over 50", "along b": "over 50", "along a": "over 50"}, "hole_density_of_states_mass_mₑ": 40, "effective_density_of_valence_states_at_300_K_per_cm3": 6.4e+21, "distance_to_the_next_valence_band_of_its_spin_eV": 0.0}, "ground_state": {"method": "r²SCAN+U", "program": "dft", "energy_above_hull_meV_per_atom": 0, "magnetic_order": "antiferromagnetic"}, "notes_on_the_results": {"notes": ["Electrons: 3.48 mₑ along c, 930 along b and 3100 along a, with a harmonic mean of 10.4. Their density-of-states mass, with all bands and valleys, is 20.8 mₑ. Two bands of one spin meet at the edge.", "Holes: 710 mₑ along c, 2200 along b and 2300 along a, with a harmonic mean of 1300. Their density-of-states mass, with all bands and valleys, is 40.1 mₑ. At the edge's own wavevector, the next band of its spin lies 0.01 eV lower. Among the states within 0.1 eV of the edge, that vertical distance falls to zero.", "The gap of these bands, 2.51 eV, is well under HSE06's, 4.34, but HSE06 can overstate the gaps of such compounds, so either may be the nearer.", "The magnetic cell is twice as large as the crystal's primitive cell. That folds the bands, so the next band can be the same one, brought from another wavevector."], "on_the_method": {"known_error": "We have no test on magnets or on bands as narrow as its electrons' and holes', whose masses depend strongly on the functional and the U, and whose real carriers often hop as small polarons."}}, "run_times": {"this_property": ["r²SCAN+U single point with band energies, 5 runs (48 atoms, 48 k-points, spin-polarised): from 39 s (bands at 2 k-points) to 4.8 min (bands at 320 k-points) on 16 vCPUs (AMD EPYC), summing to 14 min.", "BoltzTraP2, band interpolation and Boltzmann transport (48 atoms, 24 bands, 172 irreducible k-points): 8 s on 4 vCPUs (AMD EPYC).", "Together these used 3.8 vCPU-hours."]}}